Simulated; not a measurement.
{"formula": "MgTa2O6", "space_group": "P321", "property": "Raman spectrum", "method": {"name": "harmonic modes at Γ, from force constants, Born charges and Raman tensors by perturbation theory in r²SCAN, with Placzek's formula for a powder's areas at 532 nm and 300 K, off resonance", "program": "The DFT code, with our own scripts for the modes, their symmetries and their areas", "known_error": "In our tests on 40 insulators, half of 110 measured Raman lines were met within 1.4%, and nine in ten within 7%; the line of largest area was the one that is measured strongest in 8 of 10 crystals (whose spectra we took from memory), and no efficiency was set against a measured one."}, "notes": ["Strongest means of largest area. Widths aren't calculated, and a narrow line may stand taller.", "Only a few kinds of bond are examined in naming a mode's motion, so it may also stretch others.", "Polar modes are given at their transverse frequencies, with only the Raman area that is scattered within about 15 cm⁻¹ of those. Their longitudinal and oblique waves scatter at other frequencies, and are left out of the lines, the total and the shares.", "The values leave out spin–orbit coupling.", "The remaining notes are on the crystal's structure and ground state.", "In a wide-gap oxide of Ti, V, Nb, Ta, Mo or W, the gap in r²SCAN is typically 0 to 15% below the measured edge of absorption, by our tests."], "caution": "Some of these results are doubtful; see the notes after them.", "structure": {"cell": {"a": 8.681, "c": 4.549}, "sites": [["Mg", "1a", 0, 0, 0], ["Mg", "2d", "1/3", "2/3", 0.4937], ["Ta", "3e", 0.636, 0, 0], ["Ta", "3f", 0.301, 0, 0.5], ["O", "6g", 0.1017, 0.5414, 0.7379], ["O", "6g", 0.1095, 0.8793, 0.7647], ["O", "6g", 0.2109, 0.779, 0.2584]], "relaxed_in": "r²SCAN", "starting_structure": "a calculated one from the Alexandria database"}, "values": {"lines_allowed_by_symmetry": 38, "strongest_line_cm-1": 682, "strongest_line_percent_of_area": 17, "strongest_line_efficiency_1e-9_per_cm_per_sr": 260, "total_efficiency_1e-9_per_cm_per_sr": 1500, "lines": [{"frequency_cm-1": 104, "symmetry": "A1", "area_percent_of_strongest": 80, "kinetic_energy_and_motion": "Ta 96%"}, {"frequency_cm-1": 122, "symmetry": "E", "area_percent_of_strongest": "<1", "kinetic_energy_and_motion": "Ta 83%"}, {"frequency_cm-1": 132, "symmetry": "E", "area_percent_of_strongest": 16, "kinetic_energy_and_motion": "Ta 85%"}, {"frequency_cm-1": 148, "symmetry": "E", "area_percent_of_strongest": 6, "kinetic_energy_and_motion": "Ta 85%"}, {"frequency_cm-1": 153, "symmetry": "E", "area_percent_of_strongest": 4, "kinetic_energy_and_motion": "Ta 89%"}, {"frequency_cm-1": 198, "symmetry": "E", "area_percent_of_strongest": 8, "kinetic_energy_and_motion": "Ta 91%"}, {"frequency_cm-1": 208, "symmetry": "A1", "area_percent_of_strongest": "<1", "kinetic_energy_and_motion": "Ta 76%"}, {"frequency_cm-1": 240, "symmetry": "A1", "area_percent_of_strongest": 3, "kinetic_energy_and_motion": "Mg 44%, O 43%"}, {"frequency_cm-1": 249, "symmetry": "E", "area_percent_of_strongest": 4, "kinetic_energy_and_motion": "O 84%"}, {"frequency_cm-1": 256, "symmetry": "E", "area_percent_of_strongest": 1, "kinetic_energy_and_motion": "O 93%"}, {"frequency_cm-1": 283, "symmetry": "E", "area_percent_of_strongest": 7, "kinetic_energy_and_motion": "O 84%"}, {"frequency_cm-1": 295, "symmetry": "E", "area_percent_of_strongest": 11, "kinetic_energy_and_motion": "O 92%"}, {"frequency_cm-1": 313, "symmetry": "A1", "area_percent_of_strongest": 5, "kinetic_energy_and_motion": "O 65%, Mg 34%"}, {"frequency_cm-1": 349, "symmetry": "E", "area_percent_of_strongest": 3, "kinetic_energy_and_motion": "O 69%, Mg 28%"}, {"frequency_cm-1": 353, "symmetry": "E", "area_percent_of_strongest": 12, "kinetic_energy_and_motion": "Mg 55%, O 36%"}, {"frequency_cm-1": 359, "symmetry": "A1", "area_percent_of_strongest": 59, "kinetic_energy_and_motion": "O 92%"}, {"frequency_cm-1": 371, "symmetry": "E", "area_percent_of_strongest": 4, "kinetic_energy_and_motion": "Mg 50%, O 48%"}, {"frequency_cm-1": 378, "symmetry": "E", "area_percent_of_strongest": 3, "kinetic_energy_and_motion": "Mg 47%, O 45%"}, {"frequency_cm-1": 390, "symmetry": "E", "area_percent_of_strongest": 7, "kinetic_energy_and_motion": "O 76%, Mg 20%"}, {"frequency_cm-1": 404, "symmetry": "E", "area_percent_of_strongest": 3, "kinetic_energy_and_motion": "O 88%"}, {"frequency_cm-1": 423, "symmetry": "E", "area_percent_of_strongest": 7, "kinetic_energy_and_motion": "O 93%"}, {"frequency_cm-1": 424, "symmetry": "A1", "area_percent_of_strongest": 38, "kinetic_energy_and_motion": "O 99%; stretches Ta–O"}, {"frequency_cm-1": 437, "symmetry": "E", "area_percent_of_strongest": 45, "kinetic_energy_and_motion": "O 97%"}, {"frequency_cm-1": 451, "symmetry": "E", "area_percent_of_strongest": 15, "kinetic_energy_and_motion": "O 81%, Mg 18%"}, {"frequency_cm-1": 463, "symmetry": "A1", "area_percent_of_strongest": 3, "kinetic_energy_and_motion": "O 99%"}, {"frequency_cm-1": 480, "symmetry": "E", "area_percent_of_strongest": 7, "kinetic_energy_and_motion": "O 77%, Mg 22%"}, {"frequency_cm-1": 483, "symmetry": "E", "area_percent_of_strongest": 6, "kinetic_energy_and_motion": "O 87%"}, {"frequency_cm-1": 486, "symmetry": "A1", "area_percent_of_strongest": 4, "kinetic_energy_and_motion": "O 97%"}, {"frequency_cm-1": 528, "symmetry": "A1", "area_percent_of_strongest": 8, "kinetic_energy_and_motion": "O 98%; stretches Ta–O"}, {"frequency_cm-1": 531, "symmetry": "E", "area_percent_of_strongest": 4, "kinetic_energy_and_motion": "O 97%; stretches Ta–O"}, {"frequency_cm-1": 589, "symmetry": "E", "area_percent_of_strongest": 6, "kinetic_energy_and_motion": "O 96%; stretches Ta–O"}, {"frequency_cm-1": 625, "symmetry": "A1", "area_percent_of_strongest": 92, "kinetic_energy_and_motion": "O 96%; stretches Ta–O"}, {"frequency_cm-1": 639, "symmetry": "E", "area_percent_of_strongest": 2, "kinetic_energy_and_motion": "O 97%; stretches Ta–O"}, {"frequency_cm-1": 651, "symmetry": "E", "area_percent_of_strongest": 5, "kinetic_energy_and_motion": "O 96%; stretches Ta–O"}, {"frequency_cm-1": 682, "symmetry": "A1", "area_percent_of_strongest": 100, "kinetic_energy_and_motion": "O 97%; stretches Ta–O"}, {"frequency_cm-1": 847, "symmetry": "E", "area_percent_of_strongest": 2, "kinetic_energy_and_motion": "O 96%; stretches Ta–O"}, {"frequency_cm-1": 854, "symmetry": "E", "area_percent_of_strongest": 4, "kinetic_energy_and_motion": "O 95%; stretches Ta–O"}, {"frequency_cm-1": 892, "symmetry": "A1", "area_percent_of_strongest": "<1", "kinetic_energy_and_motion": "O 99%; stretches Ta–O"}], "optical_modes_by_where_symmetry_allows_them": {"Raman": "12A1", "infrared": "14A2", "Raman and infrared": "26E"}, "mean_electronic_permittivity": 4.79}, "ground_state": {"method": "r²SCAN", "program": "dft", "energy_above_hull_meV_per_atom": 20, "magnetic_order": "none"}, "notes_on_the_results": {"notes": ["The line at 625 cm⁻¹ is 92% as strong as the strongest, so a small error could make them change places.", "In the vibration at 682 cm⁻¹, with the largest move of an atom taken as 0.1 Å, the first-order changes of length include −0.06 to +0.09 Å for Ta–O (1.89 to 2.12 Å long, and changing most at 1.89) and −0.09 to 0.00 Å for Mg–O (2.04 to 2.07 Å long, and changing most at 2.04).", "For the three strongest lines, the sites with at least 15% of the kinetic energy are: O2 (60%) and O3 (24%) in the A1 line at 682 cm⁻¹; O1 (47%) and O3 (47%) in the A1 line at 625 cm⁻¹; Ta2 (51%) and Ta1 (45%) in the A1 line at 104 cm⁻¹. An element's sites are numbered in the structure's order.", "A separate calculation of its harmonic spectrum, by frozen waves, found no imaginary mode at its own wavevectors.", "The remaining notes are on the crystal's structure and ground state.", "The crystal lies 20 meV per atom above another structure of this formula, one built by analogy with a form of CdTa₂O₆, in space group Pbcn.", "Another structure of this formula, a measured one (COD 2002433) in space group P4_2/mnm, lies 14 meV per atom below the crystal."]}, "run_times": {"this_property": ["r²SCAN DFPT Γ-point phonons, permittivity and Born charges with their ground state (27 atoms, 36 k-points, further k-points of its own for the field's response): 73 s on 16 vCPUs (AMD EPYC).", "r²SCAN DFPT Raman tensors and χ⁽²⁾ with their ground state (27 atoms, 16 k-points, 45-point k-mesh for the density and further k-points of its own for the field's response): 1.8 min on 16 vCPUs (AMD EPYC).", "Together these used 49 vCPU-minutes."]}}